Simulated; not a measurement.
{"formula": "Cs2Mo2O7", "space_group": "C2/m", "property": "Bader charges", "method": {"name": "r²SCAN+rVV10, with Bader's analysis of the density", "program": "our DFT code", "known_error": "In our tests on over 100 crystals, our DFT code's and VASP's mean charges of an element differed by 0.01 e in the median, and by about 0.3 e at most, in perchlorates, where our DFT code's match a calculation with all the electrons."}, "notes": ["Sites are numbered by element in the order of the structure's list, and are given only where an element's atoms differ by 0.05 e or more.", "A Bader charge is not an oxidation state: in a salt it's usually smaller, and in an alloy it also counts how the atoms share the space.", "Our own script averages the atoms' charges, and gives any maximum of the density on a bond between two like atoms of a non-metal or metalloid to those atoms.", "The remaining notes are on the crystal's structure and ground state.", "Another structure of this formula, in space group P2_1/c, lies 69 meV per atom below the crystal.", "In a wide-gap oxide of Ti, V, Nb, Ta, Mo or W, the gap in r²SCAN+rVV10 is typically 0 to 15% below the measured edge of absorption, by our tests."], "caution": "The crystal's structure or ground state is in some doubt; see the notes after the results.", "values": {"mean_charges_e": {"Cs": 0.91, "Mo": 2.68, "O": -1.02}, "charges_of_unlike_sites_e": {"O1": -1.19, "O2": -1.01, "O3": -0.99}, "mean_basin_volumes_Å3": {"Cs": 36.7, "Mo": 11.9, "O": 20.0}}, "structure": {"cell": {"a": 8.527, "b": 9.896, "c": 5.754, "beta": 95.35}, "sites": [["Cs", "4g", 0, 0.2666, 0], ["Mo", "4i", 0.2211, 0, 0.4782], ["O", "2c", 0, 0, 0.5], ["O", "4i", 0.3199, 0, 0.7565], ["O", "8j", 0.2711, 0.1415, 0.3243]], "relaxed_in": "r²SCAN+rVV10", "starting_structure": "a calculated one from the Alexandria database"}, "ground_state": {"method": "r²SCAN+rVV10", "program": "our DFT code", "energy_above_hull_meV_per_atom": 71, "magnetic_order": "none"}, "notes_on_the_results": {"notes": ["The remaining notes are on the crystal's structure and ground state.", "The crystal's relaxation moved far from the starting structure.", "The crystal lies 71 meV per atom above another structure of this formula, one built by analogy with a form of K₂Mo₂O₇, in space group P-1."]}, "run_times": {"this_property": ["Our DFT code, r²SCAN+rVV10 single point with Bader charges (11 atoms, 180 k-points): 13 s on 16 vCPUs (Intel Xeon)."]}}